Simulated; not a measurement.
{"title": "Infrared bands before and after a step. First ligand exchange, on amorphous InGaZnO₄ with 6.9 OH per nm²: HfCl₄ binds at O–H and loses Cl as HCl", "sort": "first ligand exchange", "process": "Steps of this sort occur in a precursor's half-cycle of atomic layer deposition. These molecules and this surface are one of many combinations that were calculated for comparison, and need not be a working process.", "equation": "O–H* + HfCl₄ → O–HfCl₃* + HCl", "notation": "A star marks what is bound to the surface.", "surface": "amorphous InGaZnO₄ with 6.9 OH per nm²", "molecules": ["HfCl₄, hafnium tetrachloride", "HCl, hydrogen chloride"], "series": [{"series": "on several surfaces: HfCl₄ binds at X–H and loses Cl as HCl", "what_changes": "the surface", "here": "amorphous InGaZnO₄ with 6.9 OH per nm²"}, {"series": "on amorphous InGaZnO₄ with 6.9 OH per nm²: MCl₄ binds at O–H and loses Cl as HCl", "what_changes": "the central atom M", "here": "Hf"}, {"series": "on amorphous InGaZnO₄ with 6.9 OH per nm²: HfL₄ binds at O–H and loses L as HL", "what_changes": "the ligand L", "here": "Cl"}], "method": {"structures": "The slab was cut from a glass that the learned potential PET-MAD-S 1.6 quenched from the melt, and that r²SCAN+rVV10 relaxed to zero stress. Its lower part is held, and carries three split water molecules. That potential placed the water, and annealed the slab, and r²SCAN+rVV10 then chose among several forms. This is one patch of 1.2 nm² of one glass, whose sites differ from each other and from other patches'. A learned potential (or in a few steps a rule) proposed the step's product, and r²SCAN+rVV10 in our DFT code relaxed it and the surface before the step. Lower forms may exist. The periodic cell is 10.83 by 10.76 Å at 88°, with about 10 Å of vacuum along z. For this record each method relaxed all but the 49 held atoms again, in that same cell, by our quasi-Newton optimiser on VASP's forces, to 0.015 eV/Å unless a doubt says otherwise.", "dft": "Plane-wave PAW DFT in VASP 6.6.1, with a cutoff of 520 eV, the Γ point alone, Gaussian smearing of 0.01 eV, a dipole correction, and no spin unless a note says so. A value is r²SCAN+rVV10's unless it names another method.", "vibrations": "Each method's force constants are from central differences of its forces, at ±0.03 Å, or ±0.015 Å for an H on C, N, O, F or another H. Only the atoms whose positions are listed move: the added and the reacting groups, some other groups whose bond to H the step stretches, shortens or turns, and some of the atoms that hold them. The others are held in place, and atoms that a translation of the slab relates share their constants.", "bands": "A band gathers nearby modes with one assignment, and gives their summed intensity and their mean wavenumber, weighted by the intensities of r²SCAN+rVV10's modes. Another method's modes, and those with every moving H replaced by D, are matched by overlap, and left out where that is poor. Modes under 300 cm⁻¹ aren't given, nor the slab's own, nor most that are dark because like groups move out of phase. A band's coupling is the kinetic energy that the held neighbours would have as free masses, as a share of its own. It's stated from 4%, where the band is less sure, and the band is left out from 8%, or from 30% for a ligand's own motion. Some that are given still lie among the slab's own phonons, and would mix with them.", "assignments": "Our code makes the assignments, by each bond's share of the potential energy and the bends' kinetic energies. Shares are rough for bends, and for bonds in a ring or a bridge, so a name with a share under half is unsure too. “On” lists a group's bonded neighbours, and a dash says nothing of a bond's order. Symmetric and antisymmetric compare a bridge's bonds to like atoms, and otherwise the like bonds of the atom that is named first. A group is called hydrogen-bonded if its H points towards a C, N, O or F within 2.2 Å, and weakly so within 2.6 Å. Those limits are 2.3 and 2.9 Å for a heavier chalcogen or halogen, and 1.8 and 2.05 Å for a hydride. A force constant is the Cartesian one between the bond's two atoms, along the bond, and not a valence one.", "intensities": "An intensity is the usual double-harmonic one, per mole of cells, for only the named directions of the field. The normal one is from the slope of the whole cell's dipole, so it includes the slab's screening, and is that for a field in the vacuum. That slope is found from the forces in fields of ±0.1 V/Å in PBEsol, and otherwise from the displacements. The in-plane one sums both directions, from PBEsol's Born charges by perturbation theory, with no dipole correction. These are rough on so few k-points, and what their sum misses zero by is taken off the slab's own heavy atoms. ", "anharmonicity": "“With anharmonicity” is an estimate for stretches of H, which takes each bond as a Morse oscillator whose exponent is from DFT's forces at ±0.06 Å, with one exponent for all of a carbon's H. It's rough for hydrogen-bonded groups."}, "known_errors": ["Against 27 measured bands of groups on oxides and nitrides, mostly as powders or films, r²SCAN+rVV10's wavenumbers (with anharmonicity for stretches of H, and otherwise harmonic) are a median 1.5% off, or 27 cm⁻¹, with 11 too high. 25 are within 6%, and the worst is 9% off. Of 24 differences of 20 cm⁻¹ or more between like bands, 19 have the right sign, and their median error is 60%. 2 more measured bands couldn't be matched with a calculated one. 1 hadn't finished, and couldn't turn the verdict. That missed our marks, which were a median of 2.5%, nine in ten within 6%, four signs in five, and differences to 50%.", "Intensities weren't checked on surfaces. In 21 measured bands of 8 small gases, r²SCAN+rVV10's are a median 18% off, and lie between 0.7 and 1.6 times the measured ones, which are themselves unsure by 10 to 20%.", "The former's intensities of over 10 km/mol changed by a median of under 1% (at most 87%).", "The former's intensities of over 10 km/mol changed by a median 3% (at most 25%).", "Wavenumbers are unscaled, and are for this one structure at rest, with its periodic images moving in phase. Overtones, Fermi resonances, line widths, temperature, other conformers and sites, and coupling to groups that are held are all left out."], "before_the_step": {"moving_atoms": "Ga₂H₄O₄", "modes_given": "13 of 30", "bands": [{"assignment": "O–H stretch of OH on Ga", "at": "O97", "modes": 1, "harmonic_per_cm": {"r²SCAN+rVV10": 3814, "rev-vdW-DF2": 3670, "PBEsol": 3717}, "with_anharmonicity_per_cm": 3628, "harmonic_with_D_per_cm": 2776, "bond_Å": {"r²SCAN+rVV10": 0.961, "rev-vdW-DF2": 0.973, "PBEsol": 0.971}, "force_constant_eV_per_Å2": 50.2}, {"assignment": "O–H stretch of OH on two Zn", "at": "O61", "modes": 1, "harmonic_per_cm": {"r²SCAN+rVV10": 3762, "rev-vdW-DF2": 3507, "PBEsol": 3642}, "with_anharmonicity_per_cm": 3573, "harmonic_with_D_per_cm": 2739, "bond_Å": {"r²SCAN+rVV10": 0.965, "rev-vdW-DF2": 0.982, "PBEsol": 0.976}, "force_constant_eV_per_Å2": 48.8}, {"assignment": "O–H stretch of weakly hydrogen-bonded OH on Ga", "at": "O66", "modes": 1, "harmonic_per_cm": {"r²SCAN+rVV10": 3688, "rev-vdW-DF2": 3661, "PBEsol": 3478}, "with_anharmonicity_per_cm": 3491, "harmonic_with_D_per_cm": 2685, "normal_intensity_km_per_mol": {"r²SCAN+rVV10": 0.9, "rev-vdW-DF2": 5.8, "PBEsol": 0.0}, "bond_Å": {"r²SCAN+rVV10": 0.969, "rev-vdW-DF2": 0.974, "PBEsol": 0.985}, "force_constant_eV_per_Å2": 47.1, "hydrogen_bond": "2.21 Å from H to O"}, {"assignment": "O–H stretch of hydrogen-bonded OH on Ga and In", "at": "O103", "modes": 1, "harmonic_per_cm": {"r²SCAN+rVV10": 3369, "rev-vdW-DF2": 3225, "PBEsol": 3112}, "with_anharmonicity_per_cm": 3111, "harmonic_with_D_per_cm": 2458, "bond_Å": {"r²SCAN+rVV10": 0.983, "rev-vdW-DF2": 0.995, "PBEsol": 1.003}, "force_constant_eV_per_Å2": 40.0, "hydrogen_bond": "1.81 Å from H to O"}, {"assignment": "bend of OH on Ga and In", "at": "O103", "modes": 1, "harmonic_per_cm": {"r²SCAN+rVV10": 1052, "rev-vdW-DF2": 1042, "PBEsol": 1073}, "harmonic_with_D_per_cm": 778}, {"assignment": "bend of OH on Ga", "at": "O66", "modes": 1, "harmonic_per_cm": {"r²SCAN+rVV10": 987, "rev-vdW-DF2": 872, "PBEsol": 1018}, "harmonic_with_D_per_cm": 732}, {"assignment": "bend of OH on Ga", "at": "O97", "modes": 1, "harmonic_per_cm": {"r²SCAN+rVV10": 826, "rev-vdW-DF2": 824, "PBEsol": 813}}, {"assignment": "bend of OH on Ga and In", "at": "O103", "share_percent": 79, "mixed_with": "bend of OH on two Zn (18%)", "modes": 1, "harmonic_per_cm": {"r²SCAN+rVV10": 800, "rev-vdW-DF2": 797, "PBEsol": 837}, "harmonic_with_D_per_cm": 589}, {"assignment": "bend of OH on two Zn", "at": "O61", "modes": 1, "harmonic_per_cm": {"r²SCAN+rVV10": 766, "PBEsol": 762}, "harmonic_with_D_per_cm": 567, "normal_intensity_km_per_mol": {"r²SCAN+rVV10": 1.9, "PBEsol": 0.7}}, {"assignment": "Ga–O stretch of OH on Ga", "at": "O66", "modes": 1, "harmonic_per_cm": {"r²SCAN+rVV10": 683, "rev-vdW-DF2": 641, "PBEsol": 669}, "harmonic_with_D_per_cm": 668, "bond_Å": {"r²SCAN+rVV10": 1.789, "rev-vdW-DF2": 1.807, "PBEsol": 1.785}, "force_constant_eV_per_Å2": 19.8}, {"assignment": "Ga–O stretch of OH on Ga", "at": "O97", "share_percent": 49, "mixed_with": "bend of OH on two Zn (39%)", "modes": 2, "harmonic_per_cm": {"r²SCAN+rVV10": 618, "rev-vdW-DF2": 630, "PBEsol": 615}, "range_per_cm": [616, 635], "by_field_per_cm": {"normal": 623, "in_plane": 616}, "bond_Å": {"r²SCAN+rVV10": 1.824, "rev-vdW-DF2": 1.84, "PBEsol": 1.829}, "force_constant_eV_per_Å2": 16.5}, {"assignment": "torsion of OH on Ga", "at": "O66", "modes": 1, "harmonic_per_cm": {"r²SCAN+rVV10": 522, "PBEsol": 576}, "harmonic_with_D_per_cm": 381}], "strongest_left_out_for_their_coupling": ["symmetric Zn–O stretch of OH on two Zn", "Ga–O stretch of OH on Ga and In", "In–O stretch of OH on Ga and In", "antisymmetric Zn–O stretch of OH on two Zn"], "positions_Å": "O61 2.92 8.69 14.49; O66 -3.80 6.14 16.31; Ga81 -2.38 6.41 15.26; Ga83 -3.80 9.19 14.31; O97 -4.76 9.06 15.86; H98 -4.84 9.90 16.33; H99 3.40 8.76 15.33; H102 -4.26 6.99 16.42; O103 1.30 6.62 13.59; H104 1.86 7.29 14.05"}, "after_the_step": {"moving_atoms": "Ga₂HfH₃O₄Cl₃", "modes_given": "13 of 39", "bands": [{"assignment": "O–H stretch of OH on Ga and Hf", "at": "O66", "modes": 1, "harmonic_per_cm": {"r²SCAN+rVV10": 3759, "rev-vdW-DF2": 3632, "PBEsol": 3657}, "with_anharmonicity_per_cm": 3572, "harmonic_with_D_per_cm": 2736, "bond_Å": {"r²SCAN+rVV10": 0.965, "rev-vdW-DF2": 0.976, "PBEsol": 0.975}, "force_constant_eV_per_Å2": 48.1}, {"assignment": "O–H stretch of weakly hydrogen-bonded OH on two Zn", "at": "O61", "modes": 1, "harmonic_per_cm": {"r²SCAN+rVV10": 3718, "rev-vdW-DF2": 3569, "PBEsol": 3537}, "with_anharmonicity_per_cm": 3518, "harmonic_with_D_per_cm": 2707, "bond_Å": {"r²SCAN+rVV10": 0.966, "rev-vdW-DF2": 0.978, "PBEsol": 0.981}, "force_constant_eV_per_Å2": 47.6, "hydrogen_bond": "2.45 Å from H to Cl"}, {"assignment": "O–H stretch of hydrogen-bonded OH on Ga and In", "at": "O103", "modes": 1, "harmonic_per_cm": {"r²SCAN+rVV10": 3249, "rev-vdW-DF2": 3084, "PBEsol": 2978}, "with_anharmonicity_per_cm": 2967, "harmonic_with_D_per_cm": 2372, "bond_Å": {"r²SCAN+rVV10": 0.989, "rev-vdW-DF2": 1.003, "PBEsol": 1.01}, "force_constant_eV_per_Å2": 37.4, "hydrogen_bond": "1.74 Å from H to O"}, {"assignment": "bend of OH on Ga and In", "at": "O103", "modes": 1, "harmonic_per_cm": {"r²SCAN+rVV10": 1105, "rev-vdW-DF2": 1099, "PBEsol": 1124}, "harmonic_with_D_per_cm": 813}, {"assignment": "bend of OH on Ga and Hf", "at": "O66", "modes": 1, "harmonic_per_cm": {"r²SCAN+rVV10": 884, "rev-vdW-DF2": 865, "PBEsol": 844}, "harmonic_with_D_per_cm": 695}, {"assignment": "bend of OH on Ga and In", "at": "O103", "share_percent": 72, "modes": 1, "harmonic_per_cm": {"r²SCAN+rVV10": 851, "rev-vdW-DF2": 859, "PBEsol": 894}}, {"assignment": "Hf–O stretch of O on Ga and Hf", "at": "O97", "share_percent": 55, "mixed_with": "Ga–O stretch of O on Ga and Hf (22%)", "modes": 1, "harmonic_per_cm": {"r²SCAN+rVV10": 832, "rev-vdW-DF2": 805, "PBEsol": 817}, "harmonic_with_D_per_cm": 837, "bond_Å": {"r²SCAN+rVV10": 1.867, "rev-vdW-DF2": 1.877, "PBEsol": 1.868}, "force_constant_eV_per_Å2": 29.1}, {"assignment": "bend of OH on two Zn", "at": "O61", "modes": 1, "harmonic_per_cm": {"r²SCAN+rVV10": 827, "rev-vdW-DF2": 816, "PBEsol": 829}}, {"assignment": "bend of OH on two Zn", "at": "O61", "modes": 1, "harmonic_per_cm": {"r²SCAN+rVV10": 575, "rev-vdW-DF2": 568, "PBEsol": 609}, "harmonic_with_D_per_cm": 430, "normal_intensity_km_per_mol": {"r²SCAN+rVV10": 0.3, "rev-vdW-DF2": 0.0, "PBEsol": 0.0}}, {"assignment": "bend of OH on Ga and Hf", "at": "O66", "modes": 1, "harmonic_per_cm": {"r²SCAN+rVV10": 555, "rev-vdW-DF2": 538, "PBEsol": 537}, "harmonic_with_D_per_cm": 407}, {"assignment": "Ga–O stretch of OH on Ga and Hf", "at": "O66", "modes": 1, "harmonic_per_cm": {"r²SCAN+rVV10": 508, "rev-vdW-DF2": 483, "PBEsol": 487}, "harmonic_with_D_per_cm": 487, "bond_Å": {"r²SCAN+rVV10": 1.92, "rev-vdW-DF2": 1.935, "PBEsol": 1.923}, "force_constant_eV_per_Å2": 8.9}, {"assignment": "Ga–O stretch of O on Ga and Hf", "at": "O97", "share_percent": 59, "mixed_with": "Hf–O stretch of O on Ga and Hf (23%)", "modes": 1, "harmonic_per_cm": {"r²SCAN+rVV10": 479, "rev-vdW-DF2": 459, "PBEsol": 467}, "harmonic_with_D_per_cm": 481, "normal_intensity_km_per_mol": {"r²SCAN+rVV10": 0.6, "rev-vdW-DF2": 0.3, "PBEsol": 0.2}, "bond_Å": {"r²SCAN+rVV10": 1.84, "rev-vdW-DF2": 1.852, "PBEsol": 1.837}, "force_constant_eV_per_Å2": 12.5}, {"assignment": "Hf–O stretch of OH on Ga and Hf", "at": "O66", "share_percent": 76, "modes": 1, "harmonic_per_cm": {"r²SCAN+rVV10": 466, "rev-vdW-DF2": 443, "PBEsol": 450}, "harmonic_with_D_per_cm": 440, "bond_Å": {"r²SCAN+rVV10": 2.125, "rev-vdW-DF2": 2.143, "PBEsol": 2.13}, "force_constant_eV_per_Å2": 8.6}], "strongest_left_out_for_their_coupling": ["Hf–Cl stretch of Cl on Hf", "In–O stretch of OH on Ga and In", "antisymmetric Zn–O stretch of OH on two Zn", "antisymmetric Hf–Cl stretch of Cl on Hf", "Ga–O stretch of OH on Ga and In", "symmetric Zn–O stretch of OH on two Zn"], "positions_Å": "O61 2.83 8.65 14.44; O66 7.82 6.66 17.09; Ga81 8.51 6.38 15.32; Ga83 7.03 9.18 14.33; O97 6.11 9.03 15.92; H99 3.14 8.54 15.35; H102 8.48 6.96 17.72; O103 1.29 6.60 13.55; H104 1.83 7.31 13.97; Hf106 5.89 7.56 17.05; Cl107 5.99 5.82 15.19; Cl109 3.56 7.09 17.28; Cl110 6.41 8.37 19.21"}, "difference_spectrum": {"about": "r²SCAN+rVV10's harmonic spectrum of the moving groups alone, after the step less before, for a field along the normal, with Gaussian lines 20 cm⁻¹ wide at half height. These are its largest peaks above 1150 cm⁻¹ that come from the bands given, each as the km/mol of one line of the same height. A band that only shifts makes a loss beside a gain, though one of the two can be too low or too weak to be listed. Gases aren't included. Nor are any groups that were held, whose intensities can change by as much or more, as an adsorbate screens or turns them.", "peaks": [{"per_cm": 3814, "mostly": "O–H stretch of OH on Ga"}, {"per_cm": 3770, "mostly": "O–H stretch of OH on two Zn"}, {"per_cm": 3752, "mostly": "O–H stretch of OH on Ga and Hf"}, {"per_cm": 3718, "mostly": "O–H stretch of weakly hydrogen-bonded OH on two Zn"}, {"per_cm": 3369, "mostly": "O–H stretch of hydrogen-bonded OH on Ga and In"}, {"per_cm": 3249, "mostly": "O–H stretch of hydrogen-bonded OH on Ga and In"}], "held_groups": "By PBEsol's forces in fields of ±0.1 V/Å, and with each bond as a local mode, the held bonds' stretches' summed normal intensity goes from 63 to 50 km/mol for 4 O–H."}, "run_times": ["r²SCAN+rVV10 relaxation in VASP, after a rough warm-up in PBEsol, 2 runs (105 to 108 atoms): 2,892 to 5,800 s each on 32 vCPUs (AMD EPYC).", "r²SCAN+rVV10 force constants and dipole derivatives by finite differences in VASP, after a rough warm-up in PBEsol, 10 runs (105 to 108 atoms): 2,916 to 12,104 s each on 32 vCPUs (AMD EPYC).", "rev-vdW-DF2 relaxation in VASP, after a rough warm-up in PBEsol, 2 runs (105 to 108 atoms): 4,885 to 6,753 s each on 16 vCPUs (AMD EPYC).", "rev-vdW-DF2 force constants and dipole derivatives by finite differences in VASP, after a rough warm-up in PBEsol, 9 runs (105 to 108 atoms): 2,237 to 13,156 s each on 16 vCPUs (AMD EPYC, Intel Xeon).", "PBEsol relaxation in VASP, after a rough warm-up in PBEsol, 2 runs (105 to 108 atoms): 1,062 to 1,906 s each on 16 vCPUs (AMD EPYC).", "PBEsol force constants and dipole derivatives by finite differences in VASP, after a rough warm-up in PBEsol, 9 runs (105 to 108 atoms): 888 to 5,862 s each on 16 vCPUs (AMD EPYC, Intel Xeon).", "PBEsol Born charges by perturbation theory in VASP, after a rough warm-up in PBEsol, 2 runs (105 to 108 atoms): 13,234 to 17,791 s each on 16 vCPUs (AMD EPYC).", "PBEsol forces in two fields along the normal in VASP, after a rough warm-up in PBEsol, 2 runs (105 to 108 atoms): 685 to 698 s each on 16 vCPUs (AMD EPYC)."]}